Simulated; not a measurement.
{"formula": "Ba3U2O7", "space_group": "C2", "property": "effective masses", "method": {"name": "r²SCAN+U without spin–orbit coupling or phonons, as the bare bands' conductivity masses, averaged over each edge's carriers at 300 K", "program": "The DFT code and BoltzTraP2 26.3.1", "known_error": "We have no test on magnets or on f bands, whose masses depend strongly on the functional and the U."}, "notes": ["A carrier's mass is the harmonic mean over directions.", "The distance to the next band is the least at one k-point, among the states within 0.1 eV of the edge.", "A density-of-states mass is that of one band with both spins which would hold as many carriers.", "The moments are held in their order, which a real crystal may have lost at 300 K. Another order, even of nearly the same energy, can halve or double a heavy mass.", "Values are capped at 50 mₑ. A heavier mass is only rough, and the interpolation's noise can make it far too light.", "These masses can depend strongly on the U, and with the same U two codes differed by a quarter in one of our tests. Real carriers in such a crystal may hop as small polarons, which are left out.", "In reality an actinide's 5f bands are much changed by spin–orbit coupling and by correlation, which are left out, so the figures for any edge that is made of them are only a rough guide.", "Coordinates of k are in the reciprocal axes of the conventional cell.", "The remaining notes are on the crystal's structure and ground state.", "The ground state's moments on uranium are the spins alone, without the orbital moments that spin–orbit coupling brings. The real moments on uranium, and their order, may be quite different, or they may vanish.", "An order of f orbitals can distort a crystal far more here than it really does.", "In our tests on UO₂, CeO₂ and CeF₃, the gap in r²SCAN+U was about 1 to 3 eV too narrow (against the measured gaps in Chen and Kaltsoyannis, J. Phys. Chem. C 126, 11426, 2022; Lukens et al., Chemical Science, 2023; and Itoh et al., Journal of Luminescence, 2009).", "With spin–orbit coupling a gap in r²SCAN+U is usually too narrow, so it needn't be nearer the real one than the gap without.", "r²SCAN+U can choose the wrong magnetic order, or give one to a crystal that really has none."], "caution": "Some of these results are doubtful; see the notes after them.", "structure": {"cell": {"a": 22.712, "b": 4.489, "c": 4.484, "beta": 101.13}, "sites": [["Ba", "2a", 0, 0, 0], ["Ba", "4c", 0.187, 0.9376, 0.1707], ["U", "4c", 0.1005, 0.4501, 0.6002], ["O", "2b", 0, 0.407, 0.5], ["O", "4c", 0.0975, 0.4316, 0.0992], ["O", "4c", 0.0998, 0.9491, 0.6071], ["O", "4c", 0.2002, 0.4727, 0.7297]], "relaxed_in": "r²SCAN+U (U = 1 eV on uranium)", "starting_structure": "a calculated one from the Alexandria database"}, "values": {"electron_mass_mₑ": 1.1, "electron_masses_by_direction_mₑ": {"along b": 0.88, "at 5° from the normal to the ab plane": 0.9, "at 5° from a": 1.8}, "electron_density_of_states_mass_mₑ": 0.91, "effective_density_of_conduction_states_at_300_K_per_cm3": 2.2e+19, "conduction_bottom_at": "zone-boundary point k = (1, 0, 0)", "distance_to_the_next_conduction_band_of_its_spin_eV": 0.01, "distance_to_the_conduction_bottom_of_the_other_spin_eV": 0.02, "hole_mass_mₑ": 2.8, "hole_masses_by_direction_mₑ": {"along b": 1.9, "along c": 1.9, "normal to the bc plane": "over 50"}, "hole_density_of_states_mass_mₑ": 2.4, "effective_density_of_valence_states_at_300_K_per_cm3": 9.5e+19, "valence_top_at": "Γ", "distance_to_the_next_valence_band_of_its_spin_eV": 0.01, "distance_to_the_valence_top_of_the_other_spin_eV": "over 3"}, "ground_state": {"method": "r²SCAN+U", "program": "dft", "energy_above_hull_meV_per_atom": 42, "magnetic_order": "ferromagnetic", "kind_of_order_is_decided_in_this_method": false}, "notes_on_the_results": {"notes": ["The valence band comes within 0.02 eV of its top at the zone-boundary point k = (1, 0, 0) too.", "Holes, whose edge lies at Γ: 1.87 mₑ along b, 1.93 along c and 120 normal to the bc plane, with a harmonic mean of 2.83. Their band comes within 0.02 eV of that edge at the zone-boundary point k = (1, 0, 0), where the gap counts as direct. Their density-of-states mass, that of one band with both spins which would hold as many carriers as all their valleys do, is 2.44 mₑ. At the edge's own wavevector, the next band of its spin lies 0.02 eV lower. Among the states within 0.1 eV of the edge, that vertical distance falls to about 0.01 eV. The other spin's edge lies about 3.09 eV lower.", "HSE06 puts the conduction bottom at Γ, so the electrons' masses may differ from these.", "The remaining notes are on the crystal's structure and ground state.", "The crystal's relaxation began in space group I4/mmm with 12 atoms in the primitive cell, and didn't keep that symmetry.", "The magnetic order is undecided, since the lowest states are too close to rank with confidence."]}, "run_times": {"this_property": ["r²SCAN+U single point with band energies, 6 runs (12 atoms, 200 k-points, spin-polarised): from 53 s (bands at 53 k-points) to 3.0 min (bands at 289 k-points) on 16 vCPUs, summing to 10 min.", "BoltzTraP2, band interpolation and Boltzmann transport (12 atoms, 8 bands, 634 irreducible k-points): 40 s on 4 vCPUs (AMD EPYC).", "Together these used 2.8 vCPU-hours."]}}